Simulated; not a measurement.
{"material": "amorphous Ti₀.₈Y₀.₂O₁.₉ on Si", "family": "amorphous insulators on silicon, germanium and other cubic channels", "design": {"channel": "Si", "host": "Ti", "guest": "Y", "share": 0.2, "nitrogen": 0}, "what": "one periodic stack of amorphous Ti₀.₈Y₀.₂O₁.₉ and Si(001), with two interfaces", "formula": "Ti32Y8O92Si88", "method": "A stack is periodic, with two abrupt interfaces on Si(001), and has no native oxide, interlayer, hydrogen or fixed charge. The insulator has just enough extra anions to take the electrons of the faces' cut bonds. The insulator was melted and quenched between the faces by the learned potential PET-MAD, with every mass set to 25 u, under restraints that keep the channel whole, its back bonds free of anions, the anions apart and the film unpolarised. Then r²SCAN relaxed it for up to about eight steps at one k-point, with the channel's inner planes held, and lined up the two sides by the potentials at their atoms. The insulator's edges are medians over 6 cells of the glass alone, which PET-MAD quenched and r²SCAN relaxed. They are from PBE0 with 1/ε∞ of exact exchange, in one snapshot of PET-MAD's zero-point and 300 K vibrations. The channel's edges are HSE06's at r²SCAN's lattice, with the valence edge raised as spin–orbit coupling raises r²SCAN's. The code is our DFT code, but for the channel's lattice and spin–orbit shift and the glass's ε∞, which are VASP's.", "check_against_measurements": {"summary": "This method failed its check, against internal photoemission from one group on 12 channels and photoemission from seven groups on silicon. Between channels, a change in the insulator's conduction edge over the channel's valence edge was 0.68 eV off (root mean square), where 0.5 was allowed and predicting no change gives 0.70. A change of insulator was 0.69 eV off for electrons, against 0.64, and 0.87 for holes, against 0.92. Without silica, both were about twice as far off as predicting no change. Against internal photoemission, the conduction edges of insulators other than silica lay 0.5 eV too low on silicon, on average, and 0.5 eV too high on germanium. Barriers for holes were 0.7 eV too high on average, and Al₂O₃'s and HfO₂'s on silicon 0.9 to 2.3 eV too high. Nine of the alloy channels weren't compared, SiGe among them. The channel's gap, which the barrier for electrons subtracts, is unchecked, as are the density, the permittivity and the bonds.", "properties": {}}, "caveats": ["The potential feels no long-range field, and it sets where the ions near the interface end up, and so the interface's dipole. Melting eight pairs again in r²SCAN moved their mean barriers by up to 0.7 eV, and the standard errors leave that out.", "A stack has a gap if r²SCAN gives it over 0.3 eV at its one k-point. The others are averaged in, and the mean is unsound if they are the majority.", "By our own rule, a cell is partly crystallised if its cations' strongest Bragg peak is over half a perfect crystal's. Glassy ones have 0.15 to 0.4 of it, and some lie between.", "The hybrid's gaps of these glasses can miss those of real films by about 2 eV either way. Silica's is 9.9 eV against a measured 8.9 (Afanas'ev and Stesmans, 2000)."], "against_photoemission": "This very pair wasn't compared. In the check's TiO₂ on Si, the barrier for holes is 1.13 eV above one group's measured value. This design may miss by another amount.", "this_stack": {"electron_barrier_ev": 0.483, "hole_barrier_ev": 3.324, "r2scan_gap_at_one_k_point_ev": 0.711}, "mean_of_all_stacks": {"electron_barrier_ev": null, "hole_barrier_ev": null, "percent_with_a_gap": 40.0}, "partly_crystallised": false, "strongest_bragg_peak_of_the_cations": 0.193, "mean_atom_of_the_channel_faces": {"bonds_to_insulator_anions": 2.0, "bonds_to_insulator_cations": 0.0, "bonds_along_the_face": 0.0, "share_with_under_four_bonds": 0.0}, "largest_force_left_ev_angstrom": 0.05, "quench_ps": 14.1, "structure_from_learned_potential": {"lattice_angstrom": [[10.88, 0.0, 0.0], [0.0, 10.88, 0.0], [0.0, 0.0, 30.601]], "sites_fractional": [["Si", 0.9755, 0.9775, 0.4508], ["Si", 0.2713, 0.2599, 0.4389], ["Si", 0.9767, 0.4708, 0.444], ["Si", 0.2768, 0.7649, 0.4469], ["Si", 0.4876, 0.9714, 0.4503], ["Si", 0.7725, 0.2599, 0.4499], ["Si", 0.4736, 0.4656, 0.4451], ["Si", 0.7694, 0.7693, 0.4414], ["Si", 0.1242, 0.3716, 0.3991], ["Si", 0.3858, 0.1157, 0.4007], ["Si", 0.1259, 0.8738, 0.4055], ["Si", 0.3777, 0.6207, 0.4015], ["Si", 0.6264, 0.3646, 0.4034], ["Si", 0.8777, 0.1221, 0.4029], ["Si", 0.6239, 0.8745, 0.4], ["Si", 0.8761, 0.6205, 0.4005], ["Si", 0.9988, 0.2457, 0.3559], ["Si", 0.2482, 0.9981, 0.3577], ["Si", 0.003, 0.7496, 0.3574], ["Si", 0.2481, 0.5016, 0.356], ["Si", 0.5031, 0.2464, 0.3561], ["Si", 0.7496, 0.0024, 0.3567], ["Si", 0.5001, 0.7473, 0.356], ["Si", 0.7456, 0.4973, 0.3571], ["Si", 0.125, 0.125, 0.3111], ["Si", 0.375, 0.375, 0.3111], ["Si", 0.125, 0.625, 0.3111], ["Si", 0.375, 0.875, 0.3111], ["Si", 0.625, 0.125, 0.3111], ["Si", 0.875, 0.375, 0.3111], ["Si", 0.625, 0.625, 0.3111], ["Si", 0.875, 0.875, 0.3111], ["Si", 0.0, 0.0, 0.2666], ["Si", 0.25, 0.25, 0.2666], ["Si", 0.0, 0.5, 0.2666], ["Si", 0.25, 0.75, 0.2666], ["Si", 0.5, 0.0, 0.2666], ["Si", 0.75, 0.25, 0.2666], ["Si", 0.5, 0.5, 0.2666], ["Si", 0.75, 0.75, 0.2666], ["Si", 0.125, 0.375, 0.2222], ["Si", 0.375, 0.125, 0.2222], ["Si", 0.125, 0.875, 0.2222], ["Si", 0.375, 0.625, 0.2222], ["Si", 0.625, 0.375, 0.2222], ["Si", 0.875, 0.125, 0.2222], ["Si", 0.625, 0.875, 0.2222], ["Si", 0.875, 0.625, 0.2222], ["Si", 0.0, 0.25, 0.1778], ["Si", 0.25, 0.0, 0.1778], ["Si", 0.0, 0.75, 0.1778], ["Si", 0.25, 0.5, 0.1778], ["Si", 0.5, 0.25, 0.1778], ["Si", 0.75, 0.0, 0.1778], ["Si", 0.5, 0.75, 0.1778], ["Si", 0.75, 0.5, 0.1778], ["Si", 0.125, 0.125, 0.1333], ["Si", 0.375, 0.375, 0.1333], ["Si", 0.125, 0.625, 0.1333], ["Si", 0.375, 0.875, 0.1333], ["Si", 0.625, 0.125, 0.1333], ["Si", 0.875, 0.375, 0.1333], ["Si", 0.625, 0.625, 0.1333], ["Si", 0.875, 0.875, 0.1333], ["Si", 0.0002, 0.0033, 0.089], ["Si", 0.2503, 0.2493, 0.0878], ["Si", 0.9997, 0.5013, 0.0887], ["Si", 0.2497, 0.7523, 0.0876], ["Si", 0.4967, 0.0036, 0.0867], ["Si", 0.7491, 0.2531, 0.0871], ["Si", 0.5039, 0.4966, 0.089], ["Si", 0.7439, 0.7585, 0.0907], ["Si", 0.1264, 0.3781, 0.0439], ["Si", 0.3762, 0.1295, 0.0398], ["Si", 0.1279, 0.8846, 0.0433], ["Si", 0.3797, 0.6234, 0.0462], ["Si", 0.6297, 0.3796, 0.0404], ["Si", 0.879, 0.1312, 0.0438], ["Si", 0.6248, 0.8814, 0.0428], ["Si", 0.873, 0.6363, 0.0494], ["Si", 0.0126, 0.2468, 0.9977], ["Si", 0.2212, 0.0337, 0.9959], ["Si", 0.9789, 0.7749, 0.0044], ["Si", 0.2801, 0.4764, 0.0023], ["Si", 0.4875, 0.2717, 0.9949], ["Si", 0.7772, 0.9845, 0.0006], ["Si", 0.5161, 0.7335, 0.0017], ["Si", 0.7331, 0.5433, 0.0025], ["Ti", 0.108, 0.4874, 0.6297], ["Y", 0.7134, 0.0719, 0.5491], ["Ti", 0.6713, 0.9942, 0.7703], ["O", 0.9914, 0.0728, 0.9086], ["O", 0.0333, 0.5267, 0.4888], ["O", 0.8679, 0.8729, 0.4578], ["O", 0.5369, 0.8006, 0.653], ["O", 0.3165, 0.3805, 0.7214], ["O", 0.743, 0.545, 0.5554], ["O", 0.5413, 0.2211, 0.9486], ["O", 0.8824, 0.3567, 0.8583], ["O", 0.7697, 0.6749, 0.6389], ["O", 0.318, 0.9969, 0.6243], ["Ti", 0.8802, 0.4244, 0.9175], ["Ti", 0.2317, 0.8565, 0.6399], ["Ti", 0.0904, 0.0981, 0.7984], ["Ti", 0.8286, 0.039, 0.9006], ["O", 0.2315, 0.6968, 0.4915], ["O", 0.1535, 0.5482, 0.576], ["O", 0.5307, 0.9689, 0.7998], ["Y", 0.529, 0.0323, 0.6579], ["O", 0.2918, 0.8647, 0.6963], ["Ti", 0.9413, 0.8186, 0.7561], ["O", 0.0712, 0.8782, 0.6218], ["Ti", 0.3858, 0.7623, 0.9044], ["O", 0.8069, 0.8881, 0.8798], ["O", 0.1439, 0.6258, 0.6623], ["O", 0.115, 0.2304, 0.7596], ["Ti", 0.0771, 0.5955, 0.7191], ["O", 0.2754, 0.0574, 0.7714], ["O", 0.4349, 0.1496, 0.8556], ["O", 0.3176, 0.7664, 0.6009], ["O", 0.6229, 0.6355, 0.9859], ["O", 0.6011, 0.403, 0.7357], ["Ti", 0.7909, 0.7609, 0.8406], ["Ti", 0.7774, 0.2807, 0.6572], ["Y", 0.4914, 0.375, 0.673], ["O", 0.2048, 0.176, 0.4759], ["O", 0.5286, 0.5192, 0.4907], ["O", 0.1012, 0.7638, 0.7358], ["O", 0.3944, 0.305, 0.7941], ["Ti", 0.2221, 0.8914, 0.7499], ["O", 0.4375, 0.7891, 0.9618], ["O", 0.6464, 0.2003, 0.6697], ["O", 0.7009, 0.1616, 0.7701], ["O", 0.8745, 0.9612, 0.5737], ["Ti", 0.5602, 0.277, 0.7708], ["O", 0.226, 0.2442, 0.9005], ["O", 0.9223, 0.1872, 0.6845], ["O", 0.0718, 0.1111, 0.5991], ["O", 0.801, 0.8985, 0.7867], ["Ti", 0.1478, 0.1284, 0.5289], ["Y", 0.9153, 0.0026, 0.6463], ["O", 0.4105, 0.2274, 0.6345], ["O", 0.535, 0.7094, 0.5609], ["O", 0.8716, 0.3717, 0.458], ["O", 0.0058, 0.0199, 0.501], ["O", 0.8766, 0.8759, 0.9893], ["O", 0.8329, 0.205, 0.6027], ["O", 0.9517, 0.3083, 0.9537], ["O", 0.2227, 0.7166, 0.8935], ["O", 0.1191, 0.145, 0.9824], ["Y", 0.9585, 0.519, 0.8192], ["O", 0.4031, 0.9024, 0.8717], ["O", 0.0087, 0.7495, 0.5401], ["O", 0.9141, 0.613, 0.732], ["O", 0.7006, 0.3873, 0.9074], ["O", 0.3664, 0.3651, 0.4582], ["O", 0.9387, 0.1286, 0.8192], ["Y", 0.6143, 0.5334, 0.8519], ["Y", 0.3927, 0.9675, 0.5527], ["O", 0.3811, 0.3755, 0.9857], ["O", 0.5518, 0.036, 0.587], ["O", 0.4794, 0.6476, 0.8855], ["Ti", 0.8155, 0.251, 0.8194], ["O", 0.1894, 0.0517, 0.8479], ["O", 0.6832, 0.4185, 0.6338], ["O", 0.3766, 0.8706, 0.464], ["O", 0.7565, 0.5274, 0.7919], ["O", 0.0338, 0.7157, 0.9603], ["O", 0.8273, 0.3956, 0.701], ["O", 0.9079, 0.3423, 0.7768], ["O", 0.0348, 0.2636, 0.5363], ["O", 0.0526, 0.9594, 0.7666], ["O", 0.4486, 0.5437, 0.6381], ["O", 0.7475, 0.0436, 0.9531], ["O", 0.2436, 0.4275, 0.8354], ["Ti", 0.2618, 0.1748, 0.6237], ["O", 0.3227, 0.8263, 0.7869], ["Ti", 0.7893, 0.5305, 0.6115], ["O", 0.142, 0.5336, 0.7693], ["O", 0.2217, 0.5323, 0.9581], ["Ti", 0.4657, 0.6912, 0.6165], ["Ti", 0.3065, 0.463, 0.7794], ["O", 0.9396, 0.7247, 0.8085], ["Ti", 0.1579, 0.0953, 0.9069], ["O", 0.4279, 0.5702, 0.7833], ["Ti", 0.3383, 0.3068, 0.8592], ["Ti", 0.1132, 0.6265, 0.5259], ["Ti", 0.9994, 0.2615, 0.5916], ["Ti", 0.6251, 0.6203, 0.5232], ["O", 0.8003, 0.6151, 0.8692], ["O", 0.7311, 0.1539, 0.8709], ["O", 0.2472, 0.9933, 0.9452], ["O", 0.7323, 0.1963, 0.4946], ["Ti", 0.5994, 0.2651, 0.8936], ["O", 0.6401, 0.3251, 0.8236], ["O", 0.9435, 0.4425, 0.6134], ["O", 0.2242, 0.149, 0.6845], ["O", 0.1863, 0.9536, 0.5415], ["O", 0.5373, 0.0081, 0.4985], ["O", 0.8244, 0.5194, 0.9617], ["Y", 0.5099, 0.7532, 0.7683], ["Ti", 0.0264, 0.9051, 0.5586], ["Ti", 0.2944, 0.2083, 0.7329], ["O", 0.4719, 0.3818, 0.8812], ["O", 0.6351, 0.7301, 0.8209], ["Ti", 0.7487, 0.5289, 0.7356], ["O", 0.7019, 0.7194, 0.4852], ["O", 0.1578, 0.3248, 0.6193], ["Ti", 0.9792, 0.3078, 0.7228], ["O", 0.6594, 0.6675, 0.7214], ["O", 0.2908, 0.1565, 0.5592], ["O", 0.6135, 0.9162, 0.7217], ["O", 0.0156, 0.5192, 0.8939], ["O", 0.0641, 0.4267, 0.6937], ["Ti", 0.3819, 0.0103, 0.8297], ["O", 0.7235, 0.9472, 0.6463], ["Ti", 0.1223, 0.6211, 0.9238], ["O", 0.8696, 0.8532, 0.7022], ["O", 0.465, 0.1801, 0.7258], ["Ti", 0.7083, 0.8023, 0.6764]]}, "structure_after_r2scan": {"lattice_angstrom": [[10.88, 0.0, 0.0], [0.0, 10.88, 0.0], [0.0, 0.0, 30.601]], "sites_fractional": [["Si", 0.9728, 0.979, 0.4478], ["Si", 0.2712, 0.2627, 0.4373], ["Si", 0.9767, 0.472, 0.442], ["Si", 0.2782, 0.7685, 0.4465], ["Si", 0.4875, 0.9748, 0.4473], ["Si", 0.7722, 0.2645, 0.448], ["Si", 0.4723, 0.4662, 0.4436], ["Si", 0.7686, 0.7708, 0.4408], ["Si", 0.1237, 0.3727, 0.3982], ["Si", 0.385, 0.118, 0.3996], ["Si", 0.1256, 0.8744, 0.4053], ["Si", 0.3772, 0.6229, 0.4014], ["Si", 0.6255, 0.367, 0.4026], ["Si", 0.8764, 0.1252, 0.402], ["Si", 0.6239, 0.8745, 0.3991], ["Si", 0.8758, 0.6226, 0.4002], ["Si", 0.9991, 0.2464, 0.355], ["Si", 0.2484, 0.9983, 0.3571], ["Si", 0.0031, 0.7502, 0.3569], ["Si", 0.2487, 0.5026, 0.3556], ["Si", 0.5036, 0.2477, 0.3552], ["Si", 0.75, 0.0029, 0.3559], ["Si", 0.4998, 0.7473, 0.3554], ["Si", 0.7461, 0.4983, 0.3566], ["Si", 0.125, 0.125, 0.3111], ["Si", 0.375, 0.375, 0.3111], ["Si", 0.125, 0.625, 0.3111], ["Si", 0.375, 0.875, 0.3111], ["Si", 0.625, 0.125, 0.3111], ["Si", 0.875, 0.375, 0.3111], ["Si", 0.625, 0.625, 0.3111], ["Si", 0.875, 0.875, 0.3111], ["Si", 0.0, 0.0, 0.2666], ["Si", 0.25, 0.25, 0.2666], ["Si", 0.0, 0.5, 0.2666], ["Si", 0.25, 0.75, 0.2666], ["Si", 0.5, 0.0, 0.2666], ["Si", 0.75, 0.25, 0.2666], ["Si", 0.5, 0.5, 0.2666], ["Si", 0.75, 0.75, 0.2666], ["Si", 0.125, 0.375, 0.2222], ["Si", 0.375, 0.125, 0.2222], ["Si", 0.125, 0.875, 0.2222], ["Si", 0.375, 0.625, 0.2222], ["Si", 0.625, 0.375, 0.2222], ["Si", 0.875, 0.125, 0.2222], ["Si", 0.625, 0.875, 0.2222], ["Si", 0.875, 0.625, 0.2222], ["Si", 0.0, 0.25, 0.1778], ["Si", 0.25, 0.0, 0.1778], ["Si", 0.0, 0.75, 0.1778], ["Si", 0.25, 0.5, 0.1778], ["Si", 0.5, 0.25, 0.1778], ["Si", 0.75, 0.0, 0.1778], ["Si", 0.5, 0.75, 0.1778], ["Si", 0.75, 0.5, 0.1778], ["Si", 0.125, 0.125, 0.1333], ["Si", 0.375, 0.375, 0.1333], ["Si", 0.125, 0.625, 0.1333], ["Si", 0.375, 0.875, 0.1333], ["Si", 0.625, 0.125, 0.1333], ["Si", 0.875, 0.375, 0.1333], ["Si", 0.625, 0.625, 0.1333], ["Si", 0.875, 0.875, 0.1333], ["Si", 0.0002, 0.0024, 0.0889], ["Si", 0.2495, 0.248, 0.0878], ["Si", 0.9997, 0.5004, 0.0889], ["Si", 0.2498, 0.7513, 0.0878], ["Si", 0.4965, 0.002, 0.0867], ["Si", 0.7491, 0.2521, 0.0875], ["Si", 0.5028, 0.497, 0.0891], ["Si", 0.7439, 0.7572, 0.0904], ["Si", 0.1225, 0.3743, 0.0437], ["Si", 0.3728, 0.1251, 0.0395], ["Si", 0.1262, 0.8808, 0.0431], ["Si", 0.3762, 0.6211, 0.0458], ["Si", 0.6282, 0.3775, 0.0411], ["Si", 0.8751, 0.1275, 0.0437], ["Si", 0.6208, 0.8771, 0.0422], ["Si", 0.8719, 0.6328, 0.0492], ["Si", 0.01, 0.2399, 0.998], ["Si", 0.217, 0.0289, 0.9956], ["Si", 0.9764, 0.7716, 0.0048], ["Si", 0.2767, 0.4719, 0.0028], ["Si", 0.4841, 0.2698, 0.997], ["Si", 0.7744, 0.9788, 0.0011], ["Si", 0.5134, 0.7276, 0.0009], ["Si", 0.7309, 0.5393, 0.0029], ["Ti", 0.1012, 0.4869, 0.6269], ["Y", 0.706, 0.0708, 0.5436], ["Ti", 0.6596, 0.985, 0.7672], ["O", 0.982, 0.0605, 0.9075], ["O", 0.0398, 0.5269, 0.4864], ["O", 0.8646, 0.8767, 0.4578], ["O", 0.5263, 0.7982, 0.65], ["O", 0.3045, 0.3725, 0.7211], ["O", 0.743, 0.5359, 0.5527], ["O", 0.5394, 0.2163, 0.9509], ["O", 0.8731, 0.3489, 0.8577], ["O", 0.7593, 0.6714, 0.6363], ["O", 0.3153, 1.0, 0.6202], ["Ti", 0.8758, 0.4154, 0.9179], ["Ti", 0.2245, 0.8633, 0.6341], ["Ti", 0.0779, 0.0854, 0.7961], ["Ti", 0.8189, 0.0285, 0.9004], ["O", 0.2376, 0.7005, 0.4922], ["O", 0.1491, 0.55, 0.5747], ["O", 0.5203, 0.9527, 0.7967], ["Y", 0.5213, 0.0295, 0.6536], ["O", 0.2726, 0.8632, 0.6915], ["Ti", 0.9286, 0.8065, 0.7529], ["O", 0.0623, 0.8785, 0.6174], ["Ti", 0.3784, 0.7479, 0.9033], ["O", 0.794, 0.88, 0.8772], ["O", 0.1344, 0.6169, 0.6623], ["O", 0.1032, 0.2191, 0.7575], ["Ti", 0.0659, 0.583, 0.718], ["O", 0.2619, 0.0472, 0.7681], ["O", 0.4119, 0.1302, 0.8504], ["O", 0.3082, 0.7635, 0.598], ["O", 0.6218, 0.631, 0.9853], ["O", 0.5913, 0.3969, 0.7347], ["Ti", 0.7794, 0.7519, 0.8384], ["Ti", 0.7682, 0.2758, 0.6551], ["Y", 0.4828, 0.3726, 0.6723], ["O", 0.2039, 0.1783, 0.4745], ["O", 0.5296, 0.5172, 0.4895], ["O", 0.091, 0.7513, 0.7355], ["O", 0.3902, 0.2985, 0.7933], ["Ti", 0.2077, 0.8818, 0.746], ["O", 0.4358, 0.7791, 0.9596], ["O", 0.6372, 0.1962, 0.6683], ["O", 0.6901, 0.1518, 0.7694], ["O", 0.8684, 0.9625, 0.5694], ["Ti", 0.5512, 0.2692, 0.7696], ["O", 0.2159, 0.2272, 0.8978], ["O", 0.9121, 0.1802, 0.6822], ["O", 0.064, 0.1136, 0.5973], ["O", 0.7867, 0.8857, 0.7832], ["Ti", 0.1385, 0.1314, 0.5255], ["Y", 0.9058, 0.0006, 0.6416], ["O", 0.4038, 0.2292, 0.6324], ["O", 0.5337, 0.6979, 0.561], ["O", 0.871, 0.376, 0.4578], ["O", 0.0039, 0.0249, 0.4981], ["O", 0.875, 0.8724, 0.9887], ["O", 0.8262, 0.2035, 0.601], ["O", 0.9479, 0.2996, 0.9535], ["O", 0.2142, 0.7063, 0.893], ["O", 0.1152, 0.1387, 0.9819], ["Y", 0.9497, 0.5109, 0.8192], ["O", 0.3911, 0.884, 0.868], ["O", 0.0055, 0.7485, 0.5356], ["O", 0.9027, 0.6081, 0.7288], ["O", 0.6937, 0.3834, 0.9077], ["O", 0.365, 0.3667, 0.4579], ["O", 0.9278, 0.1181, 0.8174], ["Y", 0.6074, 0.5225, 0.8509], ["Y", 0.3871, 0.9773, 0.5472], ["O", 0.3791, 0.373, 0.9856], ["O", 0.5465, 0.0365, 0.5835], ["O", 0.4679, 0.6304, 0.884], ["Ti", 0.8064, 0.2434, 0.8185], ["O", 0.1733, 0.0317, 0.8453], ["O", 0.6754, 0.416, 0.6327], ["O", 0.3759, 0.8767, 0.4641], ["O", 0.7488, 0.5199, 0.7897], ["O", 0.0297, 0.7101, 0.9604], ["O", 0.8176, 0.3866, 0.7004], ["O", 0.8979, 0.3333, 0.7762], ["O", 0.0291, 0.2669, 0.5343], ["O", 0.0389, 0.9494, 0.7629], ["O", 0.436, 0.5431, 0.6395], ["O", 0.7409, 0.035, 0.953], ["O", 0.2332, 0.4104, 0.834], ["Ti", 0.2558, 0.1773, 0.62], ["O", 0.3128, 0.8194, 0.7827], ["Ti", 0.7812, 0.527, 0.6093], ["O", 0.1282, 0.5219, 0.7691], ["O", 0.2163, 0.5255, 0.9582], ["Ti", 0.4546, 0.687, 0.6144], ["Ti", 0.2944, 0.4524, 0.7786], ["O", 0.9265, 0.715, 0.806], ["Ti", 0.1493, 0.0781, 0.9048], ["O", 0.4132, 0.5628, 0.7815], ["Ti", 0.3305, 0.2894, 0.8574], ["Ti", 0.1153, 0.6276, 0.5235], ["Ti", 0.9913, 0.2619, 0.5894], ["Ti", 0.6257, 0.617, 0.5216], ["O", 0.7913, 0.6071, 0.8674], ["O", 0.7239, 0.1474, 0.8715], ["O", 0.2397, 0.9841, 0.9447], ["O", 0.7314, 0.2025, 0.4932], ["Ti", 0.5968, 0.2584, 0.8963], ["O", 0.634, 0.3176, 0.8218], ["O", 0.9361, 0.4433, 0.612], ["O", 0.2161, 0.1445, 0.681], ["O", 0.1804, 0.9556, 0.5399], ["O", 0.5379, 0.014, 0.4957], ["O", 0.8208, 0.5112, 0.9616], ["Y", 0.5008, 0.7422, 0.7662], ["Ti", 0.0201, 0.904, 0.5539], ["Ti", 0.2828, 0.1986, 0.7302], ["O", 0.4648, 0.3626, 0.8804], ["O", 0.6236, 0.7169, 0.8194], ["Ti", 0.7385, 0.5222, 0.7335], ["O", 0.7007, 0.7226, 0.4853], ["O", 0.1509, 0.3242, 0.6168], ["Ti", 0.9685, 0.2986, 0.7215], ["O", 0.6491, 0.6613, 0.7192], ["O", 0.2829, 0.1599, 0.5571], ["O", 0.6037, 0.9112, 0.7178], ["O", 0.0076, 0.5114, 0.8934], ["O", 0.0535, 0.4167, 0.6926], ["Ti", 0.366, 0.9894, 0.8252], ["O", 0.7151, 0.9429, 0.6429], ["Ti", 0.1149, 0.6125, 0.9241], ["O", 0.8593, 0.846, 0.6988], ["O", 0.4544, 0.1744, 0.7242], ["Ti", 0.698, 0.7992, 0.6732]]}, "definitions": "The barrier for holes is the channel's valence edge less the insulator's, and that for electrons is the insulator's conduction edge less the channel's. By our own rule, the glass's valence edge passes over one filled level for every 20 anions, which in oxides usually puts it 0.2 to 0.7 eV under the highest, and with nitrogen can put it further. Its conduction edge passes over up to as many empty levels that are spread over fewer than ten atoms.", "notes_on_the_results": {"why_null": "Most of this design's stacks have no gap, so charge can cross their interfaces and pin the line-up. The mean barriers are left null, as are those of each stack with no gap."}, "run_times": ["r²SCAN and HSE06 on the channel's crystal in our DFT code (8 atoms): 26 s on 16 vCPUs (Intel Xeon).", "melt, quench and vibrations of the glass with PET-MAD, 6 runs (116 atoms): 1,840 to 1,941 s each on 4 vCPUs (AMD EPYC).", "r²SCAN relaxation of the glass in our DFT code, 6 runs (116 atoms): 172 to 366 s each on 16 vCPUs (AMD EPYC).", "levels of the glass in our DFT code, once with HSE06 and twice with dielectric-dependent PBE0, 6 runs (116 atoms): 298 to 775 s each on 16 vCPUs (AMD EPYC, Intel Xeon).", "melt and quench of the insulator on the channel with PET-MAD, 10 runs (220 atoms): 1,236 to 2,366 s each on 16 vCPUs (AMD EPYC).", "r²SCAN relaxation of the stack in our DFT code, 10 runs (220 atoms): 119 to 293 s each on 16 vCPUs (AMD EPYC, Intel Xeon)."]}